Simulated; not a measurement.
{"formula": "Cs2PdCl4", "space_group": "P4/mmm", "property": "relaxed structure and formation energy", "method": {"name": "r²SCAN+rVV10", "program": "dft", "known_error": "On compounds with a large volume per atom in our tests, it missed measured formation enthalpies by 0.06 eV per atom and volumes by 1.7% on average. Its competing phases and elements may have used one too. Put on one zero, their energies agreed within 0.13 meV per atom in nine of ten, but about one magnetic run in fifty ended in another state."}, "notes": ["A learned potential took the relaxation's first steps, and DFT finished it. No distortion of lower symmetry was looked for, except any that an order of spins or orbitals brings, so the crystal may be unstable against one.", "The hull is built from a list of measured and predicted phases of these elements, in the same method. Most of those were relaxed by a learned potential and then loosely by DFT, which in a few left the potential's cell as it was.", "In our tests the cohesive energies of 22 transition metals missed by 0.4 eV per atom on average, and a compound carries its elements' errors in proportion.", "In our tests on compounds of Rh, Ir, Pd, Pt or Au with oxygen or a halogen, the gap in r²SCAN+rVV10 was typically 30 to 50% narrower than HSE06's, which may itself be too wide."], "structure": {"cell": {"a": 7.396, "c": 4.604}, "sites": [["Cs", "2e", 0, 0.5, 0.5], ["Pd", "1a", 0, 0, 0], ["Cl", "4j", 0.2218, 0.2218, 0]], "relaxed_in": "r²SCAN+rVV10", "before_relaxation": {"source": "a measured one from the Crystallography Open Database", "space_group": "P4/mmm", "cell": {"a": 7.416, "c": 4.679}, "sites": [["Cs", "2e", 0, 0.5, 0.5], ["Pd", "1a", 0, 0, 0], ["Cl", "4j", 0.221, 0.221, 0]]}}, "values": {"formation_energy_eV_per_atom": -1.69, "energy_above_hull_meV_per_atom": 8, "cohesive_energy_eV_per_atom": 3.3, "band_gap_eV": 1.97, "gap_is_direct": true, "least_direct_gap_eV": 1.97, "density_g_per_cm3": 3.39, "volume_Å3_per_atom": 35.97, "magnetic_order": "none", "dimensions_of_bonding": 3, "is_polar": false, "nearest_neighbours_Å": {"Pd–Cl": 2.32, "Cs–Cl": 3.5}, "neighbours": {"Cs": "8 Cl at 3.50 Å [distorted CsCl₈ cube]", "Pd": "4 Cl at 2.32 Å [PdCl₄ square]", "Cl": "1 Pd at 2.32 Å and 4 Cs at 3.50 Å"}, "lowest_mixture_of_other_formulas": [{"formula": "CsPdCl3", "space_group": "Pm-3m", "share_of_atoms": 0.714, "formation_energy_eV_per_atom": -1.44, "structure_is_from": "the Materials Project"}, {"formula": "CsCl", "space_group": "Pm-3m", "share_of_atoms": 0.286, "formation_energy_eV_per_atom": -2.341, "structure_is_from": "the Materials Project"}], "energy_above_that_mixture_meV_per_atom": 8}, "measured": ["Measured at an unlisted temperature: a = 7.416 Å and c = 4.679 Å (Schüpp et al., Zeitschrift für anorganische und allgemeine Chemie 628, 1708, 2002; COD 1532216). The relaxed volume is 2.1% smaller. In the measured cell, the relaxed fractional coordinates put every atom within 0.01 Å of its measured place.", "Measured: density 3.39 g/cm³ (tetragonal).", "Measured: volume 36.76 Å³/atom (diffraction)."], "notes_on_the_results": {"notes": ["The formation energy is relative to bcc Cs, fcc Pd (ferromagnetic in r²SCAN+rVV10, unlike the real metal; the moments lower it by about 10 meV per atom) and Cl₂ molecules.", "No other structure of this formula was found to lie lower.", "The relaxed crystal is itself among the listed phases, one from the Materials Project, and the Materials Project or the COD lists a sample in its space group.", "No moments survive from a start with parallel spins.", "The band gap is direct, at M."]}, "run_times": {"relaxation_and_ground_state": ["r²SCAN+rVV10 single point (7 atoms, 45 k-points, spin-polarised): 8 s on 4 vCPUs (AMD EPYC).", "r²SCAN+rVV10 relaxation (7 atoms, 45 k-points, 6 steps): 12 s on 4 vCPUs (AMD EPYC).", "r²SCAN+rVV10 relaxation (7 atoms, 144 k-points, 2 steps): 8 s on 16 vCPUs (Intel Xeon).", "r²SCAN+rVV10 single point with band energies, 2 runs (7 atoms, 45 k-points): 9 s (bands at 3 k-points) and 12 s (bands at 33 k-points) on 4 vCPUs (AMD EPYC).", "Together these used 4.9 vCPU-minutes."]}}